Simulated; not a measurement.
{"material": "Pd5ZnP", "space_group": "P4/mmm (123)", "method": "Plane-wave PAW DFT in our DFT code, on a perfect, fully ordered crystal, which may really be disordered, or stable only at another pressure or temperature. The main method, r²SCAN, relaxed it at 0 K within its space group, and searched its primitive cell for a lower electronic or magnetic state. Its Fermi surface is in r²SCAN, PBEsol, LAK (the meta-GGA of Lebeda, Aschebrock and Kümmel), HSE06 and r²SCAN with spin–orbit coupling, all from that structure and any moments, with no further search. Spin–orbit coupling is left out unless it's named. The interpolated bands were cut into sheets at a row of energies, for a thermal mean at 295 K, and Chambers's formula was summed over the electrons' semiclassical orbits on them, without magnetic breakdown. Except in any section on phonons, the scattering isn't calculated. Every state is assumed to have either the same mean free path λ or the same relaxation time, whose size then cancels from the weak-field Hall coefficient. In r²SCAN and PBEsol the sheets are the program's coarser ones, since the run with the usual ones failed. The Hall tensors for assumed scattering in r²SCAN and PBEsol, at 295 K, and any bands' parts of them, come instead from further runs, in which our own code summed the weak-field limit of Chambers's formula over the sheets' triangles, with no orbits. Those sheets were cut at the usual accuracy, though in r²SCAN without the program's optional refinement.", "definitions": "The Hall tensor R is that of E = (R B) × J, and is negative for electrons. Its mean is a third of its trace. The Hall density is 1/|eR|, from that mean, and counts the carriers only for a single round pocket. ρλ is the resistivity times an equal path, and its mean is that of the mean conductivity. The Hall mobility is the size of the mean R over the mean resistivity, so in an anisotropic metal it mixes directions. It's left out where the anisotropy is extreme, or puts it above the mobility for every choice of axes. The ballistic conductance is per area of the named plane. x lies along a, y in the plane of a and b, and z at right angles to both.", "tests": "Our tests, as shares of a Hall tensor's largest component (or of 0.5e-10 m³/C, if that is more), for assumed scattering: in the main method, finer meshes and sheets moved about 4,000 metals' tensors at 0 K by a median 0.3%, about one in 100 by over 10%, and the worst by 56%. Our own sum over the triangles stands in for the orbits where the usual sheets failed, where ρλ differs over tenfold between directions, or where the tensors at 0 and 295 K lie very far apart. In PBEsol, VASP with BoltzTraP2 repeated 131 cells of up to 8 atoms within a median 2.5% for equal paths and 5% for equal times, though a tenth were over about 20% off, and the worst 73%. The finer settings moved the mean transverse magnetoresistance at 100 T nm by a median 0.3% of itself and up to 20%, where it's over 0.001%. HSE06's k-mesh is twice as coarse as the others', and neither it nor the phonons' meshes were tested.", "lab_check": "Our Hall coefficients missed their lab check, which was fixed beforehand for equal paths. In 15 nonmagnetic compounds at room temperature, two of them silicides and none an aluminide, the main method's differed from the measured ones by a median 59%, with one sign wrong, and 5 of 14 elements' signs were wrong too. For equal times the compounds' differed by 57%, with no sign wrong. With the phonons' own scattering they differed by 39%, with no sign wrong, in the 14 that gave a value. Most of the measurements are of films or were read off figures, and three doubtful ones were left out. Other studies of three of our worst misses, which we looked for only afterwards, differ from those used by up to tenfold and lie nearer to ours, so these figures may overstate our errors up to twofold.", "series": ["Crystals in P4/mmm with 1 P, 1+4 Pd and 1 X in the primitive cell: Hall coefficients"], "with_the_phonons'_scattering": "Its phonons weren't calculated, so its stability is unchecked too.", "Hall_coefficient_at_295_K_for_assumed_scattering_1e-10_m3_C": {"r²SCAN": {"equal_mean_free_paths": {"field along a": 3.72, "field along c": -0.341, "mean": 2.37}, "equal_relaxation_times": {"field along a": 1.51, "field along c": -2.08, "mean": 0.314}}, "PBEsol": {"equal_mean_free_paths": {"field along a": 3.63, "field along c": 1.68, "mean": 2.98}, "equal_relaxation_times": {"field along a": 1.52, "field along c": -2.12, "mean": 0.309}}, "LAK": {"equal_mean_free_paths": {"field along a": 3.5, "field along c": -0.1, "mean": 2.3}, "equal_relaxation_times": {"field along a": 1.43, "field along c": -1.63, "mean": 0.412}}, "HSE06": {"equal_mean_free_paths": {"field along a": 3.92, "field along c": -0.639, "mean": 2.4}, "equal_relaxation_times": {"field along a": 1.66, "field along c": -2.17, "mean": 0.379}}, "r²SCAN with spin–orbit coupling": {"equal_mean_free_paths": {"field along a": 3.75, "field along c": -0.561, "mean": 2.31}, "equal_relaxation_times": {"field along a": 1.55, "field along c": -2.21, "mean": 0.296}}}, "its_mean_for_equal_paths": {"sign": "All 5 methods with a value have it positive, though they share that assumption.", "range_across_methods_1e-10_m3_C": 0.68, "as_percent_of_their_mean_size": 28.0}, "from_that_mean": {"r²SCAN": {"sign": "as of holes", "Hall_density_1e22_per_cm3": 2.64, "Hall_density_per_atom": 0.388, "Hall_mobility_for_each_nm_of_path_cm2_V_s": 1.55}, "PBEsol": {"sign": "as of holes", "Hall_density_1e22_per_cm3": 2.09, "Hall_density_per_atom": 0.308, "Hall_mobility_for_each_nm_of_path_cm2_V_s": 2.02}, "LAK": {"sign": "as of holes", "Hall_density_1e22_per_cm3": 2.71, "Hall_density_per_atom": 0.399, "Hall_mobility_for_each_nm_of_path_cm2_V_s": 1.51}, "HSE06": {"sign": "as of holes", "Hall_density_1e22_per_cm3": 2.6, "Hall_density_per_atom": 0.383, "Hall_mobility_for_each_nm_of_path_cm2_V_s": 1.51}, "r²SCAN with spin–orbit coupling": {"sign": "as of holes", "Hall_density_1e22_per_cm3": 2.7, "Hall_density_per_atom": 0.397, "Hall_mobility_for_each_nm_of_path_cm2_V_s": 1.5}}, "by_band_in_r²SCAN_for_equal_paths": {"about": "The bands near the Fermi level, upwards in energy, but for those with next to no part. Two that a screw axis sticks together on a face of the zone count as one.", "bands": [{"percent_of_the_conductivity": 0.0, "part_of_the_mean_Hall_coefficient_1e-10_m3_C": 0.016}, {"percent_of_the_conductivity": 24.1, "part_of_the_mean_Hall_coefficient_1e-10_m3_C": 2.32}, {"percent_of_the_conductivity": 71.4, "part_of_the_mean_Hall_coefficient_1e-10_m3_C": 0.639}, {"percent_of_the_conductivity": 4.5, "part_of_the_mean_Hall_coefficient_1e-10_m3_C": -0.608}]}, "magnetoresistance": {"about": "The rise of the resistivity in a field, in % and to no finer than 0.001, for equal paths. It depends only on the field times the path. A mean is over fields and currents along x, y and z. These values have no lab check.", "transverse_mean": {"r²SCAN": {"100 T nm": 1.1, "1000 T nm": 34.0}, "PBEsol": {"100 T nm": 1.2, "1000 T nm": 35.0}, "LAK": {"100 T nm": 1.1, "1000 T nm": 34.0}, "HSE06": {"100 T nm": 0.99, "1000 T nm": 32.0}, "r²SCAN with spin–orbit coupling": {"100 T nm": 1.1, "1000 T nm": 34.0}}, "longitudinal_mean": {"r²SCAN": {"100 T nm": 0.41, "1000 T nm": 11.0}, "PBEsol": {"100 T nm": 0.4, "1000 T nm": 11.0}, "LAK": {"100 T nm": 0.4, "1000 T nm": 10.0}, "HSE06": {"100 T nm": 0.33, "1000 T nm": 9.0}, "r²SCAN with spin–orbit coupling": {"100 T nm": 0.37, "1000 T nm": 11.0}}, "in_r²SCAN_at_100_T_nm": {"field along x": {"current along x": 0.56, "current along y": 1.8, "current along z": 0.92}, "field along y": {"current along x": 1.8, "current along y": 0.56, "current along z": 0.92}, "field along z": {"current along x": 0.62, "current along y": 0.62, "current along z": 0.12}}}, "Fermi_surface": {"r²SCAN": {"rho_lambda_1e-16_ohm_m2": {"along a": 17.5, "along c": 12.2, "mean": 15.2}, "mean_speed_1e5_m_s": 6.71, "ballistic_conductance_1e15_S_m2": {"(001)": 0.548, "(100)": 0.418, "(110)": 0.459, "(101)": 0.484, "(111)": 0.485}}, "PBEsol": {"rho_lambda_1e-16_ohm_m2": {"along a": 16.7, "along c": 11.9, "mean": 14.7}, "mean_speed_1e5_m_s": 6.03, "ballistic_conductance_1e15_S_m2": {"(001)": 0.562, "(100)": 0.437, "(110)": 0.478, "(101)": 0.502, "(111)": 0.501}}, "LAK": {"rho_lambda_1e-16_ohm_m2": {"along a": 17.3, "along c": 12.4, "mean": 15.3}, "mean_speed_1e5_m_s": 7.0, "ballistic_conductance_1e15_S_m2": {"(001)": 0.54, "(100)": 0.42, "(110)": 0.462, "(101)": 0.484, "(111)": 0.487}}, "HSE06": {"rho_lambda_1e-16_ohm_m2": {"along a": 17.9, "along c": 13.0, "mean": 15.9}, "mean_speed_1e5_m_s": 8.08, "ballistic_conductance_1e15_S_m2": {"(001)": 0.512, "(100)": 0.401, "(110)": 0.442, "(101)": 0.464, "(111)": 0.47}}, "r²SCAN with spin–orbit coupling": {"rho_lambda_1e-16_ohm_m2": {"along a": 17.7, "along c": 12.2, "mean": 15.4}, "mean_speed_1e5_m_s": 6.63, "ballistic_conductance_1e15_S_m2": {"(001)": 0.546, "(100)": 0.413, "(110)": 0.454, "(101)": 0.481, "(111)": 0.481}}}, "at_0_K": {"Hall_coefficient_1e-10_m3_C": {"r²SCAN": {"equal_mean_free_paths": {"field along a": 3.74, "field along c": -0.553, "mean": 2.31}, "equal_relaxation_times": {"field along a": 1.51, "field along c": -2.1, "mean": 0.31}}}, "largest_change_of_a_component_with_finer_meshes_and_sheets_in_r²SCAN": {"equal_mean_free_paths": {"1e-10_m3_C": 0.005, "percent_of_the_largest_component": 0.1}, "equal_relaxation_times": {"1e-10_m3_C": 0.003, "percent_of_the_largest_component": 0.1}}}, "copper_calculated_likewise": {"Hall_coefficient_at_295_K_1e-10_m3_C": {"with_the_phonons'_scattering": {"r²SCAN": -0.399, "PBEsol": -0.389, "RPBE": -0.477}, "equal_mean_free_paths": {"r²SCAN": -0.357, "PBEsol": -0.358, "LAK": -0.35, "HSE06": -0.375}, "equal_relaxation_times": {"r²SCAN": -0.452, "PBEsol": -0.453, "LAK": -0.444, "HSE06": -0.472}}, "transverse_magnetoresistance_at_100_T_nm_percent": {"r²SCAN": 0.027, "PBEsol": 0.027, "LAK": 0.027, "HSE06": 0.028}}, "structure_in_r²SCAN": {"conventional_cell": {"lengths_A": [3.8918, 3.8918, 6.8036], "angles_deg": [90.0, 90.0, 90.0]}, "primitive_vectors_A": [[3.8918, 0.0, 0.0], [0.0, 3.8918, 0.0], [0.0, 0.0, 6.8036]], "fractional_sites": [["Pd", 0.0, 0.0, 0.0], ["Pd", 0.0, 0.5, 0.2924], ["Pd", 0.5, 0.0, 0.2924], ["Pd", 0.0, 0.5, 0.7076], ["Pd", 0.5, 0.0, 0.7076], ["Zn", 0.5, 0.5, 0.0], ["P", 0.0, 0.0, 0.5]]}, "run_times": ["r²SCAN relaxation of the crystal, with a search for lower electronic states, in our DFT code (7 atoms): 97 s on 32 vCPUs (Intel Xeon).", "Fermi sheets and their orbits in our DFT code, with no result as it ran out of memory: 212 s on 16 vCPUs (Intel Xeon).", "r²SCAN Fermi sheets at 295 K, with their orbits in a magnetic field, in our DFT code (7 atoms): 51 s on 16 vCPUs (Intel Xeon).", "r²SCAN Fermi sheets at 0 K, with their orbits in a magnetic field, in our DFT code, 2 runs (7 atoms): 17 to 58 s each on 16 vCPUs (AMD EPYC, Intel Xeon).", "PBEsol Fermi sheets at 295 K, with their orbits in a magnetic field, in our DFT code, in which at least one calculation stopped for want of memory: 170 s on 16 vCPUs (Intel Xeon).", "PBEsol Fermi sheets at 295 K, with their orbits in a magnetic field, in our DFT code (7 atoms): 23 s on 16 vCPUs (AMD EPYC 9R45).", "LAK Fermi sheets at 295 K, with their orbits in a magnetic field, in our DFT code (7 atoms): 181 s on 16 vCPUs (Intel Xeon).", "HSE06 Fermi sheets at 295 K, with their orbits in a magnetic field, in our DFT code (7 atoms): 126 s on 16 vCPUs (AMD EPYC).", "r²SCAN with spin–orbit coupling Fermi sheets at 295 K, with their orbits in a magnetic field, in our DFT code (7 atoms): 200 s on 16 vCPUs (Intel Xeon).", "r²SCAN Fermi sheets at 295 K, for the sum over their triangles, in our DFT code (7 atoms): 70 s on 16 vCPUs (Intel Xeon).", "PBEsol Fermi sheets at 295 K, for the sum over their triangles, in our DFT code, 2 runs (7 atoms): 48 to 70 s each on 16 vCPUs (AMD EPYC, Intel Xeon)."]}